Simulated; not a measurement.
{"formula": "AgIrS2", "space_group": "P2/c", "property": "Bader charges", "method": {"name": "r²SCAN, with Bader's analysis of the density", "program": "our DFT code", "known_error": "In our tests on over 100 crystals, our DFT code's and VASP's mean charges of an element differed by 0.01 e in the median, and by about 0.3 e at most, in perchlorates, where our DFT code's match a calculation with all the electrons."}, "notes": ["A Bader charge is not an oxidation state: in a salt it's usually smaller, and in an alloy it also counts how the atoms share the space.", "Our own script averages the atoms' charges, and gives any maximum of the density on a bond between two like atoms of a non-metal or metalloid to those atoms.", "The values leave out spin–orbit coupling.", "The remaining notes are on the crystal's structure and ground state.", "r²SCAN puts Cu's and Ag's filled d levels too high, so such a compound's gap is typically 0.6 to 1.1 eV too narrow, and can close."], "caution": "The crystal's structure or ground state is in some doubt; see the notes after the results.", "structure": {"cell": {"a": 6.953, "b": 3.572, "c": 6.21, "beta": 99.47}, "sites": [["Ag", "2a", 0, 0, 0], ["Ir", "2f", 0.5, 0.2482, 0.25], ["S", "4g", 0.3282, 0.2426, 0.5504]], "relaxed_in": "r²SCAN", "starting_structure": "a calculated one from the Alexandria database"}, "values": {"mean_charges_e": {"Ag": 0.35, "Ir": 0.61, "S": -0.48}, "mean_basin_volumes_Å3": {"Ag": 23.2, "Ir": 15.6, "S": 18.6}}, "ground_state": {"method": "r²SCAN", "program": "our DFT code", "energy_above_hull_meV_per_atom": 32, "magnetic_order": "none"}, "notes_on_the_results": {"notes": ["The remaining notes are on the crystal's structure and ground state.", "The crystal lies 32 meV per atom above another structure of this formula, one from Alexandria in space group P2_1/m."]}, "run_times": {"this_property": ["Our DFT code, r²SCAN single point with Bader charges (8 atoms, 252 k-points): 35 s on 4 vCPUs (Intel Xeon)."]}}